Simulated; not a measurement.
{"material": "amorphous Ge₁₅P₁₀Se₄₀Te₃₅", "nominal_atomic_percent": {"Ge": 15.0, "P": 10.0, "Se": 40.0, "Te": 35.0}, "how_its_cells_were_made": "A learned potential (a NEP) cooled 6 melts of about 100 atoms (starting temperature 1200 K) at 0.7 K/ps, under 0.3 GPa, and another, PET-MAD, annealed them. VASP, in r²SCAN+rVV10 without spin, then relaxed each glass's atoms and volume at 0 K. The melts were cooled under a load, which was chosen to bring six trial glasses near their measured densities. So fast a quench leaves more disorder than a real glass has, and the composition may really crystallise or unmix.", "cell": "Number 5 of 6. One cell's values scatter about the glass's.", "atoms_in_the_cell": {"Ge": 15, "P": 10, "Se": 40, "Te": 35}, "structure": {"method": "A learned potential's quench, last relaxed in r²SCAN+rVV10 by our DFT code.", "cubic_cell_side_angstrom": 14.758, "positions_angstrom": {"Ge": [[4.68, 3.44, 0.64], [3.85, 5.27, 11.63], [3.44, 11.39, 12.22], [13.61, 11.55, 8.77], [4.48, 5.99, 5.78], [2.81, 10.68, 0.94], [13.95, 14.59, 8.87], [8.96, 9.38, 9.84], [0.67, 10.3, 11.34], [5.99, 10.24, 9.59], [11.11, 9.34, 6.95], [5.79, 9.0, 1.11], [7.14, 5.31, 13.02], [9.0, 7.38, 1.0], [12.68, 3.07, 8.15]], "P": [[9.2, 3.09, 4.9], [12.14, 9.2, 11.01], [8.19, 10.85, 0.73], [12.36, 6.91, 5.04], [11.36, 8.17, 3.47], [3.92, 5.7, 3.48], [2.58, 5.27, 8.49], [0.69, 14.02, 1.62], [7.29, 5.29, 7.02], [11.89, 1.99, 2.89]], "Se": [[2.44, 6.8, 6.8], [11.34, 11.43, 7.99], [13.45, 10.0, 12.7], [5.17, 6.59, 13.14], [0.83, 1.4, 9.66], [3.55, 8.42, 0.81], [5.37, 3.99, 6.74], [8.45, 5.26, 5.04], [6.98, 9.75, 13.92], [6.33, 7.33, 6.43], [13.26, 8.66, 6.23], [14.11, 6.48, 3.69], [0.11, 9.56, 9.14], [7.94, 11.12, 8.55], [12.15, 13.38, 4.88], [0.19, 13.02, 7.4], [9.12, 6.51, 13.55], [10.19, 10.08, 11.77], [13.16, 13.78, 1.25], [12.06, 0.8, 7.81], [1.03, 13.79, 3.8], [4.11, 12.13, 14.39], [4.06, 9.86, 8.26], [11.46, 3.45, 4.64], [13.1, 13.11, 10.54], [4.24, 6.42, 9.61], [10.02, 9.6, 1.07], [1.48, 12.53, 11.5], [10.46, 6.26, 2.51], [10.73, 4.39, 8.21], [10.21, 7.8, 8.58], [0.57, 10.92, 0.6], [7.67, 4.64, 10.78], [5.5, 11.96, 11.17], [9.18, 12.7, 14.75], [3.4, 11.22, 3.24], [6.88, 7.1, 2.02], [6.98, 8.31, 10.57], [6.81, 3.34, 14.27], [2.63, 9.16, 12.05]], "Te": [[12.14, 6.68, 11.47], [9.57, 9.33, 4.87], [4.17, 0.88, 0.23], [8.92, 2.37, 11.08], [11.94, 3.73, 13.95], [7.38, 1.0, 2.37], [6.1, 14.74, 4.64], [7.01, 14.24, 0.04], [7.25, 0.18, 11.0], [8.4, 14.15, 6.08], [1.4, 5.45, 12.43], [0.08, 1.31, 5.15], [12.95, 6.45, 14.11], [2.87, 1.28, 12.52], [1.53, 9.7, 4.33], [3.64, 14.11, 8.33], [2.61, 1.89, 4.23], [0.01, 8.71, 2.19], [10.19, 2.76, 1.12], [13.93, 3.49, 2.2], [6.24, 11.06, 2.63], [2.55, 4.87, 0.44], [10.06, 14.43, 3.81], [6.13, 0.52, 8.38], [14.57, 3.94, 6.66], [13.82, 3.01, 10.66], [9.17, 2.45, 7.34], [12.64, 11.92, 2.87], [0.87, 1.7, 0.97], [1.79, 4.51, 4.17], [0.49, 6.09, 9.68], [4.58, 2.82, 11.09], [4.3, 11.92, 6.81], [5.37, 3.67, 3.16], [12.2, 1.21, 11.95]]}}, "density": {"method": "The volume that VASP's r²SCAN+rVV10 gave after the learned potential's quench.", "known_error": "It was about 4% under the measured density in 32 chalcogenide glasses and films.", "g_per_cm3": 4.66}, "thermal_conductivity": {"method": "Calculated by the harmonic theory of Allen and Feldman, in r²SCAN+rVV10 without spin, by our plane-wave PAW DFT code. That relaxed the cell's atoms again at its volume, to 0.003 eV/Å, and found its force constants by perturbation theory, at 300 eV and Γ. They were interpolated to 4×4×4 wavevectors, with the long-ranged forces of the Born charges. A mode's diffusivity sums its couplings to the others by the heat flux, and we gave that sum's delta function a Gaussian's standard deviation of 0.35 meV, which is four spacings of the lower half of the modes. The modes have Bose–Einstein statistics, and the structure is frozen at every temperature. Anharmonicity, the long free paths of sound waves, any electrons' heat and a film's interfaces are left out.", "known_error": "It usually reads low, and it failed its check on changes. For about 35 chalcogenide glasses and films at room temperature, it gave a median of about 0.75 of the measured value, and 0.6 to 1.15 for eight in ten. Most bulk selenides read about 0.7, as did Ge₂Sb₂Te₅, the best-measured film, while one laboratory's films and two Te-rich glasses mostly read high. It followed the changes among bulk Ge–Ga–Se glasses, but among like tellurides it did worse than assuming none. Other temperatures are unchecked, and many such glasses soften or crystallise below 600 K.", "cautions": ["Some of these results are doubtful; see the notes after them."], "at_300_k_w_per_m_k": 0.123, "along_x_y_and_z_at_300_k_w_per_m_k": [0.155, 0.104, 0.11], "by_temperature_w_per_m_k": {"100 K": 0.114, "150 K": 0.119, "200 K": 0.121, "250 K": 0.122, "300 K": 0.123, "400 K": 0.123, "500 K": 0.124, "600 K": 0.124}, "notes_on_the_results": {"cautions": ["In this cell, some interpolated modes away from Γ are imaginary, and are left out."]}}, "dielectric_response": {"method": "Perturbation theory in r²SCAN+rVV10 by our DFT code, on one shifted k-point, with the ions' part from the harmonic modes at Γ. One soft mode can dominate that part in a cell.", "known_error": "These weren't checked against measurements, and defect levels in a quenched cell's gap can inflate them. In 99 chalcogenide cells the electronic constant was a median 6% above that of a method in VASP, and the static one 9%. In this cell, the program warned that the k-points may be too few for this response.", "electronic_dielectric_constant": 11.3, "static_dielectric_constant": 18.7, "mean_born_charges_e": {"Ge": 2.49, "P": 1.0, "Se": -1.25, "Te": 0.07}}, "run_times": ["r²SCAN+rVV10 relaxation, perturbation theory with a field and Allen–Feldman sums in our DFT code (100 atoms): 1,173 s on 16 vCPUs (AMD EPYC)."]}